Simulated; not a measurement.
{"material": "amorphous Al₇₄Y₁₆B₁₀ oxynitride with 49% N", "nominal_atomic_percent": {"Al": 33.56, "B": 4.54, "N": 26.78, "O": 27.87, "Y": 7.26}, "how_its_cells_were_made": "The learned potential PET-MAD-S 1.6 cooled 6 melts of about 97 atoms (starting temperature 3600 to 4200 K) at 99 to 110 K/ps, with its pressure corrected to DFT's, to 45% of their starting temperature, and then to 300 K in a few ps. VASP, in r²SCAN+rVV10 without spin, then relaxed each glass's atoms and volume at 0 K. Springs kept the hot anions from pairing. So fast a quench leaves more disorder than a real glass has, and the composition may really crystallise or unmix.", "cell": "Number 3 of 6. One cell's values scatter about the glass's.", "atoms_in_the_cell": {"Al": 33, "B": 4, "N": 26, "O": 27, "Y": 7}, "structure": {"method": "A learned potential's quench, last relaxed in r²SCAN+rVV10 by our DFT code.", "cubic_cell_side_angstrom": 10.283, "positions_angstrom": {"Al": [[6.6, 4.78, 4.5], [0.95, 2.13, 2.52], [1.08, 7.63, 3.4], [5.3, 3.3, 2.54], [3.3, 5.32, 6.6], [3.49, 0.33, 1.56], [4.04, 2.66, 8.33], [7.68, 5.16, 1.78], [1.47, 1.21, 9.55], [5.89, 5.06, 7.49], [1.51, 8.79, 0.67], [8.98, 2.65, 0.18], [2.99, 3.19, 0.76], [9.62, 10.17, 1.42], [9.64, 8.82, 8.87], [0.3, 9.4, 5.99], [5.31, 4.98, 0.02], [8.56, 5.6, 9.35], [5.1, 7.35, 5.55], [4.77, 10.25, 6.74], [7.17, 1.05, 8.11], [1.09, 3.91, 8.85], [8.51, 0.95, 5.84], [6.55, 10.23, 1.69], [5.85, 1.88, 0.1], [8.12, 2.45, 2.89], [8.71, 3.91, 6.93], [2.88, 0.17, 4.46], [9.82, 4.73, 3.95], [4.31, 3.06, 5.53], [4.36, 10.17, 9.28], [2.29, 6.07, 0.75], [2.42, 4.68, 3.39]], "B": [[8.13, 7.83, 0.81], [7.43, 9.11, 6.04], [2.73, 8.14, 5.38], [7.65, 6.56, 6.48]], "N": [[5.72, 6.4, 4.08], [9.7, 4.67, 8.26], [4.04, 8.87, 5.4], [8.71, 7.49, 9.86], [5.62, 3.25, 4.33], [4.59, 3.24, 10.1], [2.21, 2.41, 8.24], [2.37, 6.41, 2.66], [2.49, 6.84, 5.86], [6.89, 7.77, 6.08], [5.25, 1.19, 8.32], [8.11, 4.34, 3.36], [7.34, 5.15, 6.22], [6.61, 5.56, 9.1], [6.7, 0.03, 6.28], [5.13, 0.1, 0.58], [2.17, 1.57, 1.07], [7.49, 6.97, 1.71], [1.49, 7.29, 10.02], [3.77, 1.28, 5.77], [0.53, 8.46, 7.5], [6.5, 1.87, 2.01], [9.46, 1.69, 1.81], [0.85, 3.84, 3.14], [1.63, 8.93, 4.73], [4.58, 3.91, 7.11]], "O": [[0.29, 8.81, 2.17], [3.59, 3.73, 2.37], [8.07, 1.45, 4.28], [2.95, 8.96, 1.7], [2.91, 4.18, 5.12], [4.73, 8.91, 8.13], [9.96, 4.09, 5.65], [6.0, 4.66, 1.63], [7.5, 1.95, 9.69], [10.24, 0.84, 6.24], [8.05, 9.35, 1.15], [8.62, 4.4, 0.5], [8.05, 2.25, 7.02], [8.53, 6.91, 7.44], [8.72, 9.26, 5.44], [2.01, 5.24, 7.82], [0.11, 2.39, 9.53], [6.31, 9.28, 3.15], [0.22, 9.95, 10.13], [4.01, 0.63, 3.16], [9.98, 6.59, 4.17], [8.1, 9.77, 8.45], [1.88, 4.43, 0.17], [4.13, 6.25, 0.42], [1.53, 1.29, 3.98], [2.62, 9.97, 9.41], [4.79, 6.44, 7.07]], "Y": [[6.72, 7.9, 8.57], [2.6, 7.8, 8.26], [7.75, 7.71, 3.74], [5.84, 0.92, 4.28], [0.33, 6.23, 6.7], [1.39, 2.46, 5.86], [4.53, 7.35, 2.36]]}}, "density": {"method": "The volume that VASP's r²SCAN+rVV10 gave after the learned potential's quench.", "known_error": "It was 4% from the measured density (root mean square) in 45 oxide glasses and dense films.", "g_per_cm3": 3.59}, "thermal_conductivity": {"method": "Calculated by the harmonic theory of Allen and Feldman, in r²SCAN+rVV10 without spin, by our plane-wave PAW DFT code. That relaxed the cell's atoms again at its volume, to 0.003 eV/Å, and found its force constants by perturbation theory, at 500 eV and Γ. They were interpolated to 4×4×4 wavevectors, with the long-ranged forces of the Born charges. A mode's diffusivity sums its couplings to the others by the heat flux, and we gave that sum's delta function a Gaussian's standard deviation of 1.6 meV, which is four spacings of the lower half of the modes. The modes have Bose–Einstein statistics, and the structure is frozen at every temperature. Anharmonicity, the long free paths of sound waves, any electrons' heat and a film's interfaces are left out.", "known_error": "It usually reads low, and it failed its check on films. For about 55 bulk oxide glasses at room temperature, it gave a median 0.8 of the measured value, and 0.65 to 1.1 for eight in ten. About a quarter of those were measured as diffusivities, which we multiplied by our own heat capacities. For 19 oxide and nitride films the median was 0.8 too, but that range was 0.5 to 1.6, and it predicted the changes between one laboratory's films no better than assuming none. In–Zn and In–Ga–Zn oxides read 0.45 to 0.75, and no oxide of Hf or Zr could be checked. Other temperatures are nearly unchecked, and the cold values can be much lower still, as Si₃N₄'s was at 100 K.", "at_300_k_w_per_m_k": 1.23, "along_x_y_and_z_at_300_k_w_per_m_k": [1.22, 1.27, 1.2], "by_temperature_w_per_m_k": {"100 K": 0.468, "150 K": 0.752, "200 K": 0.966, "250 K": 1.12, "300 K": 1.23, "400 K": 1.37, "500 K": 1.45, "600 K": 1.5}}, "dielectric_response": {"method": "Perturbation theory in r²SCAN+rVV10 by our DFT code, on a shifted 2×2×2 mesh, with the ions' part from the harmonic modes at Γ. One soft mode can dominate that part in a cell.", "known_error": "These weren't themselves checked against measurements. In 356 oxide cells both constants were a median 2% above those of a method in VASP, whose static constant erred by about 25% against measured oxides. That one was 1.6 to 1.8 times too high for five of nine films with much La or Zr, and only 0.4 to 0.6 of the four highest measured constants, those of Nb₂O₅, SrTa₂O₆, LaLuO₃ and a bismuth borate.", "electronic_dielectric_constant": 3.9, "static_dielectric_constant": 12.4, "mean_born_charges_e": {"Al": 2.69, "B": 1.89, "N": -2.44, "O": -2.15, "Y": 3.59}}, "run_times": ["r²SCAN+rVV10 relaxation, perturbation theory with a field and Allen–Feldman sums in our DFT code (97 atoms): 340 s on 16 vCPUs (AMD EPYC)."]}